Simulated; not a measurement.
{"formula": "BiSb3Te6", "space_group": "Cm", "property": "Raman spectrum", "method": {"name": "harmonic modes at Γ, from force constants by displacements in r²SCAN+rVV10, and Born charges and Raman tensors by perturbation theory in r²SCAN, with Placzek's formula for a powder's areas at 532 nm and 300 K, off resonance", "program": "The DFT code, with our own scripts for the modes, their symmetries and their areas", "known_error": "In our tests on 40 insulators, half of 110 measured Raman lines were met within 1.4%, and nine in ten within 7%."}, "notes": ["Strongest means of largest area. Widths aren't calculated, and a narrow line may stand taller.", "Only a few kinds of bond are examined in naming a mode's motion, so it may also stretch others.", "Polar modes are given at their transverse frequencies, with only the Raman area that is scattered within about 15 cm⁻¹ of those. Their longitudinal and oblique waves scatter at other frequencies, and are left out of the lines, the total and the shares.", "The vibrations are calculated without spin–orbit coupling, which can shift them with such heavy atoms.", "Stability away from Γ wasn't calculated.", "The remaining notes are on the crystal's structure and ground state.", "The ground state's two gaps alone don't show whether spin–orbit coupling has inverted the bands.", "Without spin–orbit coupling, the gap in r²SCAN+rVV10 of a compound of Pb, Bi or Po can be far wider than the real one, as it is in PbTe and Bi₂Te₃.", "With spin–orbit coupling a gap in r²SCAN+rVV10 is usually too narrow, unless the bands are inverted, so it needn't be nearer the real one than the gap without."], "caution": "Some of these results are doubtful; see the notes after them.", "values": {"lines_allowed_by_symmetry": 27, "strongest_line_cm-1": null, "strongest_line_percent_of_area": null, "strongest_line_efficiency_1e-9_per_cm_per_sr": null, "total_efficiency_1e-9_per_cm_per_sr": null, "lines": [{"frequency_cm-1": 33, "symmetry": "A′", "area_percent_of_strongest": null, "kinetic_energy_and_motion": "Sb 51%, Bi 25%, Te 24%"}, {"frequency_cm-1": 43, "symmetry": "A″", "area_percent_of_strongest": null, "kinetic_energy_and_motion": "Bi 44%, Te 33%, Sb 23%"}, {"frequency_cm-1": 45, "symmetry": "A′", "area_percent_of_strongest": null, "kinetic_energy_and_motion": "Sb 39%, Te 37%, Bi 24%"}, {"frequency_cm-1": 46, "symmetry": "A″", "area_percent_of_strongest": null, "kinetic_energy_and_motion": "Sb 60%, Te 39%"}, {"frequency_cm-1": 59, "symmetry": "A′", "area_percent_of_strongest": null, "kinetic_energy_and_motion": "Te 41%, Sb 32%, Bi 27%"}, {"frequency_cm-1": 60, "symmetry": "A″", "area_percent_of_strongest": null, "kinetic_energy_and_motion": "Sb 51%, Te 38%; stretches Sb–Te"}, {"frequency_cm-1": 62, "symmetry": "A′", "area_percent_of_strongest": null, "kinetic_energy_and_motion": "Sb 46%, Te 38%, Bi 17%"}, {"frequency_cm-1": 63, "symmetry": "A″", "area_percent_of_strongest": null, "kinetic_energy_and_motion": "Sb 49%, Te 49%; stretches Sb–Te"}, {"frequency_cm-1": 67, "symmetry": "A′", "area_percent_of_strongest": null, "kinetic_energy_and_motion": "Te 61%, Sb 31%"}, {"frequency_cm-1": 70, "symmetry": "A′", "area_percent_of_strongest": null, "kinetic_energy_and_motion": "Te 55%, Sb 42%"}, {"frequency_cm-1": 75, "symmetry": "A″", "area_percent_of_strongest": null, "kinetic_energy_and_motion": "Te 65%, Sb 23%; stretches Sb–Te and Bi–Te"}, {"frequency_cm-1": 77, "symmetry": "A′", "area_percent_of_strongest": null, "kinetic_energy_and_motion": "Te 75%, Sb 20%"}, {"frequency_cm-1": 85, "symmetry": "A′", "area_percent_of_strongest": null, "kinetic_energy_and_motion": "Te 89%; stretches Sb–Te"}, {"frequency_cm-1": 99, "symmetry": "A″", "area_percent_of_strongest": null, "kinetic_energy_and_motion": "Te 90%"}, {"frequency_cm-1": 100, "symmetry": "A′", "area_percent_of_strongest": null, "kinetic_energy_and_motion": "Te 90%"}, {"frequency_cm-1": 101, "symmetry": "A″", "area_percent_of_strongest": null, "kinetic_energy_and_motion": "Te 87%"}, {"frequency_cm-1": 103, "symmetry": "A′", "area_percent_of_strongest": null, "kinetic_energy_and_motion": "Te 91%"}, {"frequency_cm-1": 105, "symmetry": "A″", "area_percent_of_strongest": null, "kinetic_energy_and_motion": "Te 80%, Sb 18%"}, {"frequency_cm-1": 106, "symmetry": "A′", "area_percent_of_strongest": null, "kinetic_energy_and_motion": "Te 85%"}, {"frequency_cm-1": 108, "symmetry": "A′", "area_percent_of_strongest": null, "kinetic_energy_and_motion": "Te 80%"}, {"frequency_cm-1": 112, "symmetry": "A′", "area_percent_of_strongest": null, "kinetic_energy_and_motion": "Te 78%"}, {"frequency_cm-1": 113, "symmetry": "A″", "area_percent_of_strongest": null, "kinetic_energy_and_motion": "Te 62%, Sb 31%; stretches Sb–Te"}, {"frequency_cm-1": 114, "symmetry": "A′", "area_percent_of_strongest": null, "kinetic_energy_and_motion": "Te 90%"}, {"frequency_cm-1": 131, "symmetry": "A′", "area_percent_of_strongest": null, "kinetic_energy_and_motion": "Sb 54%, Te 40%; stretches Sb–Te"}, {"frequency_cm-1": 148, "symmetry": "A′", "area_percent_of_strongest": null, "kinetic_energy_and_motion": "Sb 47%, Te 39%; stretches Sb–Te"}, {"frequency_cm-1": 153, "symmetry": "A′", "area_percent_of_strongest": null, "kinetic_energy_and_motion": "Sb 62%, Te 34%; stretches Sb–Te"}, {"frequency_cm-1": 167, "symmetry": "A′", "area_percent_of_strongest": null, "kinetic_energy_and_motion": "Sb 57%, Te 38%; stretches Sb–Te"}], "optical_modes_by_where_symmetry_allows_them": {"Raman and infrared": "18A′ + 9A″"}, "mean_electronic_permittivity": 33.24}, "structure": {"cell": {"a": 20.88, "b": 4.313, "c": 7.473, "beta": 96.87}, "sites": [["Bi", "2a", 0, 0, 0], ["Sb", "2a", 0.1931, 0, 0.3981], ["Sb", "2a", 0.4961, 0, 0.5022], ["Sb", "2a", 0.6881, 0, 0.8981], ["Te", "2a", 0.095, 0, 0.6962], ["Te", "2a", 0.2715, 0, 0.0896], ["Te", "2a", 0.4147, 0, 0.7988], ["Te", "2a", 0.5965, 0, 0.2028], ["Te", "2a", 0.7718, 0, 0.5937], ["Te", "2a", 0.9153, 0, 0.3132]], "relaxed_in": "r²SCAN+rVV10", "starting_structure": "a calculated one from the Alexandria database"}, "ground_state": {"method": "r²SCAN+rVV10", "program": "dft", "energy_above_hull_meV_per_atom": 0, "magnetic_order": "none"}, "notes_on_the_results": {"notes": ["In r²SCAN+rVV10 the least direct gap is only 0.37 eV, under our limit of 0.7 eV, below which a response of third order depends strongly on the gap, and may not be converged. So the lines' areas are unsettled, and nothing that rests on them counts as a value.", "Its lines under 50 cm⁻¹ aren't counted among the strongest, in the shares or in the efficiencies. They lie close to the laser's own line, and their areas go nearly as the inverse square of an unsure frequency. As calculated, and in percent of the strongest line above 50 cm⁻¹, those areas are 7 at 33, under 1 at 43, 3 at 45 and 4 at 46 cm⁻¹.", "By the unsettled areas, the line of largest area above 50 cm⁻¹, at 113 cm⁻¹ and of symmetry A″, has an efficiency of 1054297 × 10⁻⁹ per cm and steradian, and 27% of the area of all the transverse lines above 50 cm⁻¹. Together, they have 3904296 × 10⁻⁹ per cm and steradian.", "A spectrum might not resolve the strongest and the lines at 111.6 and 113.9 cm⁻¹. As one line, they would have an efficiency of 1880882 × 10⁻⁹ per cm and steradian, but only vibrations that symmetry makes equal count as one line here.", "In the vibration at 113 cm⁻¹, with the largest move of an atom taken as 0.1 Å, the first-order changes of length include −0.13 to +0.13 Å for Sb–Te (2.95 to 3.24 Å long, and changing most at 2.99) and −0.09 to +0.09 Å for Bi–Te (3.07 to 3.21 Å long, and changing most at 3.07).", "With a least direct gap of only 0.37 eV in r²SCAN+rVV10, the Raman strengths are rough, and in our test a gap of 1.2 eV gave ZnO the wrong strongest line. They grow fast as a gap narrows, so any error in the gap shows in them, and a laser of 2.33 eV that is near the real gap, or above it, gives other strengths, by resonance."]}, "run_times": {"this_property": ["r²SCAN+rVV10 finite-difference Γ-point phonons with their ground state (10 atoms, 135 k-points): 4.7 min on 16 vCPUs (AMD EPYC).", "r²SCAN DFPT permittivity and Born charges with their ground state (10 atoms, 135 k-points, 675-point k-mesh for the density and further k-points of its own for the field's response): 6.2 min on 16 vCPUs (AMD EPYC).", "r²SCAN DFPT Raman tensors and χ⁽²⁾ with their ground state (10 atoms, 36 k-points, 600-point k-mesh for the density and further k-points of its own for the field's response): 1.9 h on 16 vCPUs (AMD EPYC).", "Together these used 33 vCPU-hours."]}}